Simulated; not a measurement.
{"formula": "Ca2LaInN", "space_group": "P4/mmm", "property": "magnetic ground state among collinear orders", "method": {"name": "r²SCAN+rVV10", "program": "dft", "known_error": "On metals with no moment on V to Ni or in an f shell in our tests, it told rightly whether a magnet has a net moment or is an antiferromagnet in 4 of 7, gave moments to 7 of 18 that have no magnetic order, and made weak magnets' moments several times too large. Its competing phases and elements may have used any of our builds. Put on one zero, their energies agreed within 0.13 meV per atom in nine of ten, but about one magnetic run in fifty ended in another state."}, "notes": ["The moments are spins alone, and a site's is that within a sphere whose radius is about 0.4 of its atom's shortest bond."], "caution": "Some of these results are doubtful; see the notes after them.", "values": {"magnetic_order": "ferromagnetic", "kind_of_order_is_decided_in_this_method": true, "net_moment_μB_per_formula_unit": 0.61, "magnetisation_T": 0.057, "site_moments_μB": {"La": 0.03, "In": 0.17}, "spin_polarisation_at_fermi_level_percent": -47, "list_of_orders": [{"order": "parallel spins (0.1 μB on In)", "energy_meV_per_magnetic_atom": -3.6}, {"order": "no moments", "energy_meV_per_magnetic_atom": 0}]}, "structure": {"cell": {"a": 4.957, "c": 5.034}, "sites": [["Ca", "2e", 0, 0.5, 0.5], ["La", "1a", 0, 0, 0], ["In", "1c", 0.5, 0.5, 0], ["N", "1b", 0, 0, 0.5]], "relaxed_in": "r²SCAN+rVV10", "starting_structure": "a calculated one from the Alexandria database"}, "ground_state": {"method": "r²SCAN+rVV10", "program": "dft", "energy_above_hull_meV_per_atom": 12}, "notes_on_the_results": {"notes": ["By their coarse meshes of k-points, the list's energies can be several meV off.", "The polarisation is averaged over about 0.1 eV, and is negative since it favours the minority spin.", "DFT often gives a metal weak moments that the real one lacks, so this one's may not be real.", "This is the lowest state found from six collinear starts. The list's distances and energies, per In, are from rougher runs with fewer k-points, on the structure relaxed from parallel spins. With the two compared states relaxed and with the full k-points, the best other state lies 8.4 meV per In higher. Most of the moment lies outside the spheres of the atoms that count as magnetic, so these energies aren't couplings between those atoms' spins."]}}